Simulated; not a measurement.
{"material": "amorphous SiO₂/largely crystalline HfO₂ with an oxide layer of 75% Ca and 25% V", "family": "dipole layers between amorphous silica and largely crystalline hafnia", "design": {"dopant": "Ca", "codopant": "V", "share": 25}, "added_cations_1e14_per_cm2": {"Ca": 5.44, "V": 1.81}, "method": "Learned potentials made this structure. NEP89 quenched the two films, and PET-MAD relaxed them, and then, with every mass set to 25 u, melted the middle of the stack at 5000 K, held it at 3200 K for 4.5 ps, cooled it to 1400 K in 9 ps and then to 100 K, and relaxed it. r²SCAN at 500 eV (PAW, Γ point, dipole correction) then relaxed it for up to 12 steps, towards 0.12 eV/Å. Atoms tagged 0 stayed where the potentials put them, and those tagged 2 moved as one body. The undoped stacks' and crystalline oxides' values were calculated beforehand in the DFT code, with the same PAW files. A threshold shift is the vacuum step of a blank, which is the same stack with a layer of HfO₂, less this stack's.", "check_against_measurements": "This method missed its check: for six elements, differences between mean shifts were 0.32 V off, where 0.25 was allowed and predicting no change gives 0.44. That supports a large change's direction, and not its size. The other quantities are unchecked. No measured shift was compared for Ca. No measured shift was compared for V.", "limits": "There is no silicon channel, gate metal or fixed charge, and the layer was put at the interface by hand. The potentials have no explicit long-range electrostatics. PET-MAD's energies favour large dipoles more than r²SCAN's do, so it probably exaggerates differences between layers. The slab's free faces can set its gap. The melt's height is fixed by an assumed volume for each oxide, which the added thickness mostly repeats.", "note": "This is one small glass. Its step scatters from glass to glass by 0.6 to 1.2 V, depending on the layer, so only the mean of many is a prediction. A state's shares are as the DFT code divides it among the atoms, and another division would give other shares.", "zero_of_the_shifts": "The blank only adds HfO₂ to HfO₂, which should shift nothing, yet its vacuum step lies 0.26 ± 0.05 V from that of the stack with no layer, for an unknown cause. So the zero of these shifts is unsure by about that much, and those from the blank were mostly more negative than the measured ones.", "threshold_shift_of_all_cells_V": {"mean": -0.585, "standard_error": 0.078, "cells": 127, "mean_from_the_stack_with_no_layer": -0.326}, "r2SCAN": {"vacuum_step_hafnia_less_silica_eV": -1.891, "slab_gap_eV": 1.776, "highest_filled_state_shares": {"Si": 0.04, "O": 0.94, "Hf": 0.0, "Ca": 0.02, "V": 0.0}, "lowest_empty_state_shares": {"Si": 0.0, "O": 0.25, "Hf": 0.02, "Ca": 0.01, "V": 0.72}, "threshold_shift_V": 1.04, "largest_force_left_eV_per_angstrom": 0.099, "dopants": {"Ca": {"effective_coordination_number": 4.47, "oxygen_bond_angstrom": 2.312, "share_of_its_oxygens_on_Si": 0.46, "share_of_its_oxygens_on_Hf": 0.58}, "V": {"effective_coordination_number": 3.82, "oxygen_bond_angstrom": 1.709, "share_of_its_oxygens_on_Si": 0.0, "share_of_its_oxygens_on_Hf": 0.57}}, "Si_O_Si_bridges": 43, "oxygens_on_one_Si": 10, "O_O_bonds": 0}, "structure_from_the_learned_potentials": {"cell_angstrom": [10.5, 10.5, 29.0], "elements": "Si O Si O O O O O O Si O O O O Si Si O Si O Si O O O O Si O Si Si O O Si O O Si Si Si O O O Si O Si O O O Si Si Si Si O O O O O O O O O O O Si Si O O Si O O Si O O O O O O O Hf Hf O O Hf O O O Hf O O Hf O Hf O O Hf O Hf O O Hf Hf O O Hf O O Hf O O O O Hf Hf Hf O O O O O Hf O Hf O O O O O O O O Hf Hf O O O Hf Hf Hf O O O O O O Hf Hf O O O Ca Ca O Ca O V O O Ca O O Ca Ca O O V O", "tags": "0001010000110101000111100111100111110110010100100001100100011101111000111121211111212121212121111122121121212222111221222221121112212212122212221111111111111111111", "positions_angstrom": [[9.522, 5.212, 6.623], [1.116, 10.161, 7.833], [8.882, 2.516, 6.616], [1.98, 7.353, 13.611], [2.77, 6.05, 5.79], [10.158, 4.007, 14.471], [8.828, 3.955, 5.839], [6.67, 3.954, 9.189], [2.35, 8.626, 5.908], [1.227, 9.735, 6.244], [7.975, 5.706, 12.427], [0.164, 5.712, 12.236], [7.623, 1.512, 6.349], [4.557, 7.939, 10.493], [9.323, 7.994, 6.563], [3.35, 4.31, 9.358], [2.025, 3.406, 5.528], [4.542, 7.228, 9.074], [2.175, 1.933, 7.579], [3.05, 0.168, 11.265], [8.505, 1.129, 10.776], [0.812, 1.801, 9.794], [2.545, 1.648, 11.792], [5.944, 7.46, 8.255], [6.15, 8.318, 6.875], [4.617, 0.053, 11.587], [9.213, 5.66, 11.446], [10.178, 7.9, 9.669], [2.806, 0.192, 9.664], [8.635, 5.38, 7.99], [1.447, 2.0, 6.121], [6.978, 9.534, 10.643], [6.281, 2.403, 11.151], [10.288, 0.011, 15.13], [9.892, 2.767, 13.486], [1.447, 2.635, 11.051], [1.71, 0.561, 5.401], [4.259, 3.015, 9.624], [6.875, 0.54, 12.794], [3.375, 7.465, 6.359], [9.518, 6.581, 5.78], [7.548, 1.759, 11.924], [7.717, 8.217, 6.455], [4.168, 5.676, 9.723], [3.365, 7.484, 7.984], [2.111, 4.739, 6.504], [1.84, 8.987, 13.597], [8.258, 4.146, 8.966], [6.875, 0.624, 7.515], [3.033, 4.495, 7.8], [9.944, 7.774, 8.069], [8.375, 2.683, 12.924], [10.29, 1.386, 14.243], [5.924, 9.937, 6.967], [8.842, 2.826, 8.214], [9.673, 9.406, 10.124], [4.935, 7.755, 5.904], [0.576, 4.932, 7.003], [10.242, 9.147, 5.874], [1.166, 7.594, 10.02], [8.32, 10.227, 9.965], [5.816, 2.669, 9.626], [5.98, 1.523, 8.507], [9.096, 6.949, 10.439], [6.028, 9.854, 11.95], [9.028, 4.364, 10.381], [1.312, 5.958, 15.952], [1.67, 0.915, 8.731], [10.326, 1.927, 6.244], [8.086, 10.448, 8.36], [2.121, 4.034, 10.431], [5.987, 8.695, 13.04], [4.372, 5.542, 15.945], [0.379, 2.941, 12.195], [1.31, 4.784, 23.595], [1.293, 0.062, 18.26], [8.315, 6.229, 22.065], [10.007, 1.424, 17.961], [7.765, 8.995, 18.84], [10.097, 7.862, 19.456], [2.936, 9.64, 14.572], [1.344, 1.528, 19.847], [6.558, 2.393, 21.589], [9.848, 2.642, 19.496], [1.304, 2.34, 23.532], [6.403, 6.274, 17.975], [3.059, 3.636, 23.171], [1.325, 6.537, 19.857], [6.56, 3.643, 23.175], [0.054, 4.126, 18.434], [4.813, 10.034, 23.591], [3.218, 2.518, 19.442], [10.057, 7.636, 21.574], [3.07, 7.978, 19.486], [8.272, 1.148, 19.899], [1.394, 9.123, 19.809], [8.476, 0.091, 17.9], [4.744, 10.331, 17.873], [6.563, 10.363, 21.778], [8.316, 10.041, 23.589], [6.51, 2.447, 19.418], [3.063, 5.107, 21.779], [2.898, 9.283, 17.783], [6.53, 7.607, 19.461], [10.06, 10.362, 21.768], [2.828, 4.1, 18.243], [3.058, 2.386, 21.584], [10.138, 6.734, 17.87], [4.813, 0.977, 22.069], [10.063, 8.89, 23.157], [1.311, 0.974, 22.057], [10.052, 2.39, 21.578], [6.571, 1.01, 17.881], [3.168, 6.668, 17.938], [8.359, 6.634, 19.952], [8.311, 2.348, 23.541], [4.813, 6.225, 22.068], [8.089, 3.655, 19.379], [3.064, 8.888, 23.162], [6.573, 7.641, 21.583], [3.067, 7.634, 21.579], [3.065, 10.359, 21.771], [4.807, 4.786, 23.599], [4.908, 8.967, 19.411], [5.4, 9.036, 16.582], [1.313, 7.593, 23.527], [4.779, 1.183, 19.866], [1.32, 5.566, 17.897], [0.999, 5.441, 14.083], [8.323, 7.597, 23.54], [6.562, 5.114, 21.786], [8.837, 10.19, 15.826], [8.311, 0.981, 22.063], [1.312, 6.22, 22.061], [4.685, 5.207, 18.211], [4.806, 2.343, 23.545], [3.099, 1.296, 17.813], [4.818, 7.594, 23.538], [8.312, 4.791, 23.596], [10.062, 5.107, 21.775], [4.72, 6.435, 19.953], [6.568, 8.891, 23.167], [10.058, 3.637, 23.167], [1.314, 10.034, 23.582], [2.205, 9.495, 12.054], [5.337, 3.382, 14.629], [3.522, 7.836, 15.924], [2.581, 6.95, 11.369], [5.965, 3.543, 17.413], [6.24, 6.792, 11.853], [4.916, 3.744, 19.673], [6.018, 2.445, 16.011], [0.306, 9.368, 14.066], [4.979, 1.048, 15.839], [6.606, 9.924, 14.909], [2.628, 4.236, 14.089], [0.991, 0.224, 16.201], [8.451, 5.284, 17.942], [2.776, 1.25, 15.277], [7.508, 2.078, 15.567], [4.669, 5.776, 13.209], [4.274, 4.759, 14.442], [10.115, 9.421, 18.178]]}, "structure_after_r2SCAN": {"cell_angstrom": [10.5, 10.5, 29.0], "elements": "Si O Si O O O O O O Si O O O O Si Si O Si O Si O O O O Si O Si Si O O Si O O Si Si Si O O O Si O Si O O O Si Si Si Si O O O O O O O O O O O Si Si O O Si O O Si O O O O O O O Hf Hf O O Hf O O O Hf O O Hf O Hf O O Hf O Hf O O Hf Hf O O Hf O O Hf O O O O Hf Hf Hf O O O O O Hf O Hf O O O O O O O O Hf Hf O O O Hf Hf Hf O O O O O O Hf Hf O O O Ca Ca O Ca O V O O Ca O O Ca Ca O O V O", "tags": "0001010000110101000111100111100111110110010100100001100100011101111000111121211111212121212121111122121121212222111221222221121112212212122212221111111111111111111", "positions_angstrom": [[9.522, 5.212, 6.623], [1.116, 10.161, 7.833], [8.882, 2.516, 6.616], [1.984, 7.39, 13.544], [2.77, 6.05, 5.79], [10.146, 3.988, 14.43], [8.828, 3.955, 5.839], [6.67, 3.954, 9.189], [2.35, 8.626, 5.908], [1.227, 9.735, 6.244], [7.902, 5.692, 12.423], [0.07, 5.767, 12.216], [7.623, 1.512, 6.349], [4.546, 7.985, 10.466], [9.323, 7.994, 6.563], [3.348, 4.326, 9.353], [2.025, 3.406, 5.528], [4.542, 7.228, 9.074], [2.175, 1.933, 7.579], [3.031, 0.19, 11.246], [8.492, 1.153, 10.747], [0.804, 1.795, 9.79], [2.501, 1.654, 11.812], [5.944, 7.46, 8.255], [6.15, 8.318, 6.875], [4.592, 0.084, 11.589], [9.132, 5.684, 11.431], [10.123, 7.883, 9.677], [2.835, 0.235, 9.646], [8.635, 5.38, 7.99], [1.447, 2.0, 6.121], [6.966, 9.553, 10.63], [6.232, 2.401, 11.127], [10.2, 0.042, 14.955], [9.836, 2.81, 13.387], [1.437, 2.654, 11.026], [1.71, 0.561, 5.401], [4.246, 3.027, 9.603], [6.869, 0.578, 12.75], [3.375, 7.465, 6.359], [9.518, 6.581, 5.78], [7.524, 1.796, 11.873], [7.717, 8.217, 6.455], [4.17, 5.689, 9.72], [3.365, 7.484, 7.984], [2.111, 4.739, 6.504], [1.777, 9.012, 13.494], [8.258, 4.146, 8.966], [6.875, 0.624, 7.515], [3.033, 4.495, 7.8], [9.944, 7.774, 8.069], [8.32, 2.793, 12.826], [10.176, 1.36, 13.999], [5.924, 9.937, 6.967], [8.842, 2.826, 8.214], [9.666, 9.405, 10.139], [4.935, 7.755, 5.904], [0.576, 4.932, 7.003], [10.242, 9.147, 5.874], [1.088, 7.504, 10.054], [8.322, 10.237, 9.96], [5.798, 2.679, 9.602], [5.98, 1.523, 8.507], [8.975, 6.978, 10.429], [6.009, 9.894, 11.921], [9.014, 4.382, 10.379], [1.16, 6.051, 15.799], [1.67, 0.915, 8.731], [10.326, 1.927, 6.244], [8.086, 10.448, 8.36], [2.12, 4.042, 10.419], [5.957, 8.739, 13.016], [4.32, 5.688, 15.722], [0.366, 3.031, 12.141], [1.169, 4.966, 23.356], [1.193, 0.228, 18.034], [8.174, 6.411, 21.826], [9.861, 1.586, 17.723], [7.832, 9.125, 18.816], [9.878, 8.074, 19.214], [2.851, 9.75, 14.432], [1.206, 1.707, 19.615], [6.418, 2.576, 21.35], [9.72, 2.8, 19.262], [1.163, 2.523, 23.294], [6.272, 6.46, 17.734], [2.918, 3.818, 22.933], [1.207, 6.717, 19.645], [6.419, 3.825, 22.937], [-0.064, 4.292, 18.246], [4.672, 10.217, 23.353], [3.08, 2.699, 19.208], [9.916, 7.818, 21.336], [2.932, 8.154, 19.261], [8.148, 1.312, 19.672], [1.258, 9.305, 19.574], [8.384, 0.234, 17.72], [4.612, 10.526, 17.701], [6.422, 10.545, 21.54], [8.175, 10.223, 23.351], [6.384, 2.615, 19.177], [2.922, 5.289, 21.541], [2.804, 9.456, 17.571], [6.406, 7.785, 19.225], [9.919, 10.544, 21.529], [2.704, 4.289, 18.044], [2.917, 2.568, 21.345], [9.989, 6.908, 17.672], [4.672, 1.16, 21.831], [9.922, 9.072, 22.919], [1.17, 1.157, 21.818], [9.911, 2.572, 21.339], [6.459, 1.136, 17.676], [3.057, 6.84, 17.71], [8.195, 6.744, 19.724], [8.171, 2.53, 23.302], [4.672, 6.408, 21.83], [7.96, 3.802, 19.112], [2.924, 9.071, 22.923], [6.432, 7.824, 21.344], [2.926, 7.817, 21.34], [2.924, 10.541, 21.532], [4.666, 4.969, 23.361], [4.798, 9.146, 19.218], [5.378, 9.195, 16.494], [1.172, 7.775, 23.289], [4.639, 1.351, 19.627], [1.186, 5.743, 17.745], [0.964, 5.432, 13.984], [8.182, 7.78, 23.301], [6.421, 5.296, 21.547], [8.754, 10.246, 15.66], [8.17, 1.164, 21.824], [1.171, 6.403, 21.822], [4.566, 5.374, 17.99], [4.665, 2.526, 23.307], [2.972, 1.488, 17.583], [4.677, 7.776, 23.299], [8.172, 4.974, 23.358], [9.921, 5.29, 21.537], [4.605, 6.605, 19.719], [6.427, 9.073, 22.929], [9.918, 3.82, 22.929], [1.173, 10.217, 23.344], [2.152, 9.499, 11.95], [5.382, 3.554, 14.397], [3.531, 7.986, 15.74], [2.623, 6.986, 11.339], [5.851, 3.67, 17.186], [6.269, 6.886, 11.771], [4.796, 3.909, 19.441], [5.947, 2.562, 15.796], [0.236, 9.354, 13.955], [4.852, 1.221, 15.619], [6.565, 10.053, 14.824], [2.616, 4.213, 14.009], [0.902, 0.384, 15.988], [8.316, 5.448, 17.696], [2.645, 1.424, 14.981], [7.434, 2.1, 15.403], [4.536, 5.867, 12.966], [4.235, 4.861, 14.242], [10.036, 9.583, 17.887]]}, "run_times": ["melt and quench of 2 cells with the learned potential PET-MAD, 64 runs (163 atoms): 2,409 to 5,309 s each on 4 vCPUs (AMD EPYC, Intel Xeon).", "r²SCAN relaxation, 127 runs (163 atoms): 123 to 1,104 s each on 16 vCPUs (AMD EPYC, Intel Xeon).", "HSE06 single point, 4 runs (163 atoms): 705 to 958 s each on 16 vCPUs (AMD EPYC, Intel Xeon)."]}